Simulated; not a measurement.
{"material": "amorphous SiO₂/largely crystalline HfO₂ with an oxide layer of 75% Te and 25% Dy", "family": "dipole layers between amorphous silica and largely crystalline hafnia", "design": {"dopant": "Te", "codopant": "Dy", "share": 25}, "added_cations_1e14_per_cm2": {"Dy": 1.81, "Te": 5.44}, "method": "Learned potentials made this structure. NEP89 quenched the two films, and PET-MAD relaxed them, and then, with every mass set to 25 u, melted the middle of the stack at 5000 K, held it at 3200 K for 4.5 ps, cooled it to 1400 K in 9 ps and then to 100 K, and relaxed it. r²SCAN in our DFT code at 500 eV (PAW, Γ point, dipole correction) then relaxed it for up to 12 steps, towards 0.12 eV/Å. Atoms tagged 0 stayed where the potentials put them, and those tagged 2 moved as one body. The undoped stacks' and crystalline oxides' values were calculated beforehand in our DFT code, with the same PAW files. A threshold shift is the vacuum step of a blank, which is the same stack with a layer of HfO₂, less this stack's. The learned potential is poor for open 4f shells, so it melted Y in place of Dy, and only the DFT relaxation tells the two apart. There Dy is trivalent, with its 4f electrons held in the core, so their levels are left out of the gap.", "check_against_measurements": "This method missed its check: for six elements, differences between mean shifts were 0.32 V off, where 0.25 was allowed and predicting no change gives 0.44. That supports a large change's direction, and not its size. The other quantities are unchecked. Measured with Dy alone, in other stacks: about −0.25 V from a 1 nm cap, of which an unknown share reached the interface (Van Elshocht et al., Journal of Vacuum Science and Technology B 27, 209, 2009). No measured shift was compared for Te.", "limits": "There is no silicon channel, gate metal or fixed charge, and the layer was put at the interface by hand. The potentials have no explicit long-range electrostatics. PET-MAD's energies favour large dipoles more than r²SCAN's do, so it probably exaggerates differences between layers. The slab's free faces can set its gap. The melt's height is fixed by an assumed volume for each oxide, which the added thickness mostly repeats.", "note": "This is one small glass. Its step scatters from glass to glass by 0.6 to 1.2 V, depending on the layer, so only the mean of many is a prediction. A state's shares are as our DFT code divides it among the atoms, and another division would give other shares.", "caution": "Some of these results are doubtful; see the notes after them.", "zero_of_the_shifts": "The blank only adds HfO₂ to HfO₂, which should shift nothing, yet its vacuum step lies 0.26 ± 0.05 V from that of the stack with no layer, for an unknown cause. So the zero of these shifts is unsure by about that much, and those from the blank were mostly more negative than the measured ones.", "threshold_shift_of_all_cells_V": {"mean": -0.775, "standard_error": 0.076, "cells": 127, "mean_from_the_stack_with_no_layer": -0.503}, "r2SCAN": {"vacuum_step_hafnia_less_silica_eV": -0.754, "slab_gap_eV": 3.318, "highest_filled_state_shares": {"O": 0.95, "Si": 0.0, "Hf": 0.05, "Dy": 0.0, "Te": 0.0}, "lowest_empty_state_shares": {"O": 0.42, "Si": 0.04, "Hf": 0.0, "Dy": 0.0, "Te": 0.53}, "threshold_shift_V": -0.475, "largest_force_left_eV_per_angstrom": 0.237, "dopants": {"Dy": {"effective_coordination_number": 6.01, "oxygen_bond_angstrom": 2.3, "share_of_its_oxygens_on_Si": 0.08, "share_of_its_oxygens_on_Hf": 0.46}, "Te": {"effective_coordination_number": 3.17, "oxygen_bond_angstrom": 1.9, "share_of_its_oxygens_on_Si": 0.28, "share_of_its_oxygens_on_Hf": 0.33}}, "Si_O_Si_bridges": 45, "oxygens_on_one_Si": 6, "O_O_bonds": 0}, "structure_from_the_learned_potentials": {"cell_angstrom": [10.5, 10.5, 30.0], "elements": "O Si O O Si Si O O O O O Si O Si O Si O O Si O O O O Si Si O Si O Si O Si O O O Si Si O O Si O O O Si O Si O Si Si Si O O O Si Si O O O Si O O O O O O O Si O O O O O O O O O Hf Hf O O O O O O O O Hf O O O O O O O Hf O O O O O O Hf Hf O O O O Hf O Hf Hf O O O Hf Hf O O O O Hf O O O Hf O Hf O O O Hf Hf Hf O Hf O Hf O Hf Hf Hf Hf O O Hf Dy Te O O O O O Te O Te Te O O O O Dy Te O O O O O Te", "tags": "10000011001001100010110110111100101010111001000100110000111000100000101021221112222212211222121221111221111112211112122111212222222222111122111111111111111111111111111", "positions_angstrom": [[8.465, 9.375, 9.646], [5.124, 1.172, 6.242], [5.323, 3.706, 8.58], [8.865, 1.651, 5.945], [7.66, 2.62, 6.464], [10.136, 1.412, 6.915], [7.52, 1.958, 12.382], [3.412, 0.361, 10.655], [8.237, 4.099, 6.211], [4.528, 6.225, 8.586], [10.268, 8.501, 12.137], [8.641, 9.618, 8.072], [7.549, 8.554, 5.22], [3.63, 1.267, 12.001], [7.386, 7.958, 16.215], [0.167, 6.698, 8.606], [8.772, 8.165, 7.37], [3.753, 8.69, 9.047], [2.801, 9.924, 9.459], [9.89, 0.076, 7.793], [9.859, 4.18, 10.28], [5.11, 0.96, 12.568], [0.75, 8.021, 7.81], [9.548, 7.193, 11.534], [1.025, 9.448, 11.724], [2.434, 0.303, 8.105], [7.318, 8.728, 10.602], [7.974, 7.543, 11.483], [2.383, 3.635, 10.844], [3.216, 4.606, 9.915], [5.025, 7.752, 8.63], [9.002, 6.321, 5.401], [6.095, 1.68, 10.241], [10.246, 2.674, 7.943], [2.076, 10.458, 14.112], [6.013, 2.256, 8.777], [0.662, 0.522, 11.682], [3.163, 4.462, 7.182], [10.326, 2.784, 9.563], [1.476, 4.525, 11.858], [6.908, 9.972, 11.55], [3.552, 1.296, 5.861], [1.809, 5.321, 6.88], [5.712, 10.259, 15.981], [9.44, 5.14, 6.43], [1.423, 5.681, 8.433], [2.34, 0.419, 6.496], [10.36, 4.428, 11.818], [8.935, 7.883, 5.761], [7.305, 10.165, 7.347], [1.588, 9.141, 10.24], [9.99, 3.094, 12.721], [4.047, 4.688, 8.574], [1.264, 8.144, 6.26], [5.156, 1.198, 7.88], [0.493, 4.634, 6.16], [6.15, 8.054, 9.747], [6.428, 1.031, 11.67], [9.348, 1.688, 10.318], [9.471, 5.82, 7.907], [0.996, 1.225, 6.09], [10.416, 8.448, 5.357], [6.533, 5.358, 17.206], [2.024, 6.709, 6.014], [6.22, 2.295, 5.752], [6.49, 9.203, 6.299], [7.465, 2.416, 8.068], [5.609, 8.139, 7.154], [10.226, 7.004, 10.091], [2.268, 9.375, 5.973], [1.396, 2.656, 9.984], [5.518, 10.246, 5.564], [4.388, 4.981, 24.73], [2.618, 6.684, 19.267], [6.872, 10.23, 22.962], [8.347, 3.23, 24.349], [9.333, 6.783, 20.662], [5.465, 8.557, 21.209], [10.292, 7.074, 15.93], [1.622, 3.227, 22.964], [4.39, 8.479, 24.727], [6.869, 3.231, 22.967], [9.595, 3.239, 22.762], [4.39, 1.48, 24.727], [2.987, 8.503, 20.954], [5.757, 4.981, 23.257], [4.348, 10.232, 22.77], [5.477, 4.914, 21.042], [2.899, 4.94, 20.958], [1.622, 6.727, 22.966], [1.948, 1.475, 24.777], [9.642, 1.482, 24.716], [0.31, 1.318, 20.964], [0.509, 4.978, 23.249], [2.714, 1.203, 13.315], [7.202, 8.481, 24.778], [1.947, 4.975, 24.779], [7.644, 3.257, 19.275], [2.867, 9.98, 15.364], [2.979, 1.516, 20.831], [1.495, 1.588, 19.299], [0.512, 8.476, 23.246], [4.344, 6.732, 22.771], [8.181, 5.13, 20.742], [8.175, 8.492, 21.019], [5.099, 3.652, 18.832], [6.83, 1.344, 19.365], [1.548, 5.255, 17.253], [6.661, 8.49, 19.629], [0.512, 1.476, 23.246], [7.203, 1.479, 24.777], [3.805, 1.481, 17.525], [7.875, 10.098, 19.046], [9.378, 10.166, 20.631], [4.02, 3.293, 20.635], [1.948, 8.478, 24.777], [4.598, 7.533, 16.716], [6.871, 6.73, 22.967], [1.625, 10.228, 22.961], [1.428, 4.992, 19.36], [0.069, 6.854, 19.057], [0.259, 8.45, 21.161], [9.641, 4.982, 24.723], [9.22, 3.299, 20.61], [9.642, 8.479, 24.718], [8.348, 6.728, 24.35], [4.342, 3.236, 22.772], [9.595, 6.731, 22.761], [7.2, 4.98, 24.78], [3.093, 3.226, 24.356], [8.349, 10.229, 24.347], [5.76, 1.48, 23.255], [9.598, 10.231, 22.761], [3.095, 10.226, 24.353], [7.971, 7.012, 18.943], [6.702, 5.147, 19.271], [5.442, 6.838, 19.307], [4.021, 6.686, 20.717], [3.094, 6.726, 24.356], [5.76, 8.481, 23.255], [4.024, 10.262, 20.669], [0.193, 5.051, 21.064], [2.548, 3.293, 19.131], [1.525, 8.416, 19.491], [3.858, 9.704, 17.145], [6.892, 9.42, 14.874], [5.513, 1.534, 20.931], [10.444, 9.713, 18.983], [0.051, 3.251, 19.148], [2.011, 9.253, 12.999], [0.993, 1.22, 17.294], [10.128, 1.247, 16.054], [8.298, 1.417, 20.798], [4.977, 2.824, 17.065], [9.432, 1.318, 12.223], [0.549, 0.511, 14.526], [1.773, 8.285, 17.338], [9.733, 5.81, 12.37], [9.169, 10.189, 16.355], [9.379, 8.266, 17.496], [5.912, 6.578, 15.823], [6.555, 1.885, 17.371], [5.84, 8.073, 14.136], [3.533, 2.806, 11.569], [2.577, 10.194, 19.112], [5.326, 10.057, 19.081], [1.624, 6.774, 16.152]]}, "structure_after_r2SCAN": {"cell_angstrom": [10.5, 10.5, 30.0], "elements": "O Si O O Si Si O O O O O Si O Si O Si O O Si O O O O Si Si O Si O Si O Si O O O Si Si O O Si O O O Si O Si O Si Si Si O O O Si Si O O O Si O O O O O O O Si O O O O O O O O O Hf Hf O O O O O O O O Hf O O O O O O O Hf O O O O O O Hf Hf O O O O Hf O Hf Hf O O O Hf Hf O O O O Hf O O O Hf O Hf O O O Hf Hf Hf O Hf O Hf O Hf Hf Hf Hf O O Hf Dy Te O O O O O Te O Te Te O O O O Dy Te O O O O O Te", "tags": "10000011001001100010110110111100101010111001000100110000111000100000101021221112222212211222121221111221111112211112122111212222222222111122111111111111111111111111111", "positions_angstrom": [[8.429, 9.4, 9.645], [5.124, 1.172, 6.242], [5.323, 3.706, 8.58], [8.865, 1.651, 5.945], [7.66, 2.62, 6.464], [10.136, 1.412, 6.915], [7.658, 1.907, 12.328], [3.476, 0.329, 10.692], [8.237, 4.099, 6.211], [4.528, 6.225, 8.586], [10.196, 8.583, 12.082], [8.641, 9.618, 8.072], [7.549, 8.554, 5.22], [3.606, 1.112, 12.147], [7.865, 6.428, 16.298], [0.167, 6.698, 8.606], [8.772, 8.165, 7.37], [3.753, 8.69, 9.047], [2.814, 9.94, 9.466], [9.89, 0.076, 7.793], [9.781, 4.117, 10.276], [5.166, 1.222, 12.556], [0.75, 8.021, 7.81], [9.523, 7.234, 11.513], [1.062, 9.398, 11.7], [2.434, 0.303, 8.105], [7.281, 8.758, 10.598], [7.948, 7.569, 11.47], [2.344, 3.575, 10.898], [3.353, 4.393, 9.983], [5.025, 7.752, 8.63], [9.002, 6.321, 5.401], [6.15, 1.69, 10.23], [10.246, 2.674, 7.943], [2.427, 9.606, 14.11], [6.013, 2.256, 8.777], [0.848, 0.493, 11.914], [3.163, 4.462, 7.182], [10.324, 2.738, 9.574], [1.435, 4.652, 11.711], [6.805, 9.965, 11.555], [3.552, 1.296, 5.861], [1.809, 5.321, 6.88], [6.17, 8.713, 15.79], [9.44, 5.14, 6.43], [1.423, 5.681, 8.433], [2.34, 0.419, 6.496], [10.331, 4.468, 11.781], [8.935, 7.883, 5.761], [7.305, 10.165, 7.347], [1.51, 9.247, 10.154], [10.075, 3.136, 12.724], [4.047, 4.688, 8.574], [1.264, 8.144, 6.26], [5.156, 1.198, 7.88], [0.493, 4.634, 6.16], [6.145, 8.041, 9.74], [6.471, 1.063, 11.669], [9.503, 1.565, 10.389], [9.471, 5.82, 7.907], [0.996, 1.225, 6.09], [10.416, 8.448, 5.357], [7.056, 3.849, 17.223], [2.024, 6.709, 6.014], [6.22, 2.295, 5.752], [6.49, 9.203, 6.299], [7.465, 2.416, 8.068], [5.609, 8.139, 7.154], [10.218, 7.006, 10.085], [2.268, 9.375, 5.973], [1.396, 2.656, 9.951], [5.518, 10.246, 5.564], [5.032, 3.479, 24.709], [3.268, 5.21, 19.235], [7.516, 8.727, 22.942], [8.991, 1.728, 24.329], [9.97, 5.285, 20.646], [6.095, 7.066, 21.171], [10.926, 5.416, 15.912], [2.266, 1.724, 22.943], [5.034, 6.976, 24.706], [7.513, 1.729, 22.946], [10.238, 1.736, 22.741], [5.034, -0.022, 24.706], [3.602, 7.014, 20.927], [6.401, 3.479, 23.236], [4.991, 8.73, 22.749], [6.125, 3.399, 21.011], [3.546, 3.46, 20.944], [2.266, 5.224, 22.945], [2.592, -0.028, 24.756], [10.286, -0.02, 24.695], [0.942, -0.205, 20.9], [1.153, 3.475, 23.228], [3.037, 0.496, 13.524], [7.846, 6.979, 24.757], [2.591, 3.472, 24.758], [8.364, 1.773, 19.186], [3.264, 8.814, 15.161], [3.619, 0.022, 20.8], [2.162, 0.14, 19.28], [1.156, 6.974, 23.226], [4.988, 5.23, 22.751], [8.823, 3.618, 20.741], [8.79, 6.99, 20.974], [5.834, 1.954, 18.869], [7.435, -0.079, 19.362], [2.254, 3.733, 17.242], [7.269, 7.013, 19.576], [1.156, -0.026, 23.225], [7.847, -0.023, 24.756], [4.377, -0.011, 17.456], [8.446, 8.671, 19.057], [9.976, 8.663, 20.596], [4.657, 1.797, 20.64], [2.592, 6.976, 24.757], [5.084, 6.05, 16.679], [7.515, 5.227, 22.947], [2.269, 8.725, 22.94], [2.088, 3.514, 19.354], [0.715, 5.288, 19.033], [0.896, 6.94, 21.135], [10.284, 3.48, 24.702], [9.886, 1.802, 20.586], [10.286, 6.976, 24.697], [8.992, 5.226, 24.33], [4.986, 1.733, 22.751], [10.239, 5.229, 22.741], [7.844, 3.477, 24.759], [3.737, 1.724, 24.335], [8.992, 8.726, 24.327], [6.403, -0.023, 23.235], [10.242, 8.728, 22.741], [3.738, 8.724, 24.332], [8.601, 5.485, 18.933], [7.354, 3.636, 19.282], [6.084, 5.326, 19.296], [4.659, 5.214, 20.696], [3.738, 5.224, 24.335], [6.404, 6.978, 23.234], [4.644, 8.748, 20.627], [0.838, 3.547, 21.054], [3.244, 1.829, 19.093], [2.14, 6.913, 19.452], [4.284, 8.282, 16.962], [7.471, 7.819, 14.886], [6.15, 0.012, 20.946], [10.947, 8.044, 18.936], [0.737, 1.774, 19.133], [2.152, 8.781, 12.724], [1.48, -0.382, 17.384], [10.501, -0.268, 16.298], [8.92, -0.046, 20.778], [5.6, 1.291, 17.042], [9.562, 1.336, 12.32], [0.912, -0.442, 14.654], [2.359, 6.779, 17.251], [9.687, 5.842, 12.341], [9.789, 8.528, 16.277], [9.99, 6.619, 17.456], [6.389, 5.038, 15.848], [7.151, 0.304, 17.292], [6.473, 6.445, 14.138], [3.083, 2.634, 11.965], [3.149, 8.698, 19.066], [5.88, 8.527, 19.013], [2.262, 5.22, 16.122]]}, "notes_on_the_results": {"known_limit": "Where our DFT code holds a lanthanide's 4f shell in the core, it uses pslibrary's PAW files with an added f projector. That projector was set by agreement with VASP, so a repeat in VASP isn't wholly independent. "}, "run_times": ["melt and quench of 2 cells with the learned potential PET-MAD, 64 runs (167 atoms): 2,079 to 9,464 s each on 4 vCPUs (AMD EPYC, Intel Xeon).", "r²SCAN relaxation in our DFT code, 127 runs (167 atoms): 166 to 764 s each on 16 vCPUs (AMD EPYC, Intel Xeon).", "HSE06 single point in our DFT code, 4 runs (167 atoms): 463 to 773 s each on 16 vCPUs (AMD EPYC)."]}